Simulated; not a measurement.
{"formula": "Tl5NpS4", "space_group": "C2/m", "property": "Mössbauer parameters", "of": {"nucleus": "237Np"}, "method": {"name": "r²SCAN+rVV10", "program": "dft", "known_error": "In our tests its isomer shifts missed 6 measured ones by 6 mm/s on average, of a range of 92."}, "notes": ["The parameters are for atoms at rest. They are calculated with harder PAW data than usual. Velocities are for the γ ray of 59.54 keV. The coupling is eQVzz, for the ground level's tabulated quadrupole moment Q of +3886 mb (Stone, IAEA, INDC(NDS)-0833, 2021).", "The isomer shift is against NpAl₂, from the density at the nucleus by a straight line that is fitted to the measured shifts of 6 sites. So few sites, of which only one is in a metal, make the known error itself unsure. The one of Np(VI) was missed by 16 mm/s when it was left out of the fit. We haven't compared this nucleus's calculated couplings with measured ones.", "Spin–orbit coupling is left out, which can move the gradients at and beside Tl and Np. In our tests it moved some heavy elements' by next to nothing, and Bi's in Bi₂Se₃ by over half.", "The gradients are those of the magnetic state, whose order, uneven filling of the orbitals or slight distortion can give a site a gradient or an asymmetry that the structure's symmetry forbids.", "The remaining notes are on the crystal's structure and ground state.", "A partly filled 5f shell has several states in r²SCAN, and a calculation can end in one that is up to 0.1 eV per atom above the lowest, with another gap and another ranking of the magnetic orders.", "The ground state's moments on neptunium are the spins alone, without the orbital moments that spin–orbit coupling brings. The real moments on neptunium, and their order, may be quite different, or they may vanish.", "r²SCAN puts the filled 5f levels of neptunium too high and the empty ones too low, which can close a gap, and then makes its magnetic order unreliable.", "r²SCAN+rVV10 can give a metal moments that are too large, or that the real one lacks, and can choose the wrong order."], "caution": "The crystal's structure or ground state is in some doubt; see the notes after the results.", "values": {"sites": {"Np": {"isomer_shift_mm_per_s": 17, "quadrupole_coupling_mm_per_s": null}}}, "structure": {"cell": {"a": 18.075, "b": 4.116, "c": 8.323, "beta": 111.79}, "sites": [["Tl", "2a", 0, 0, 0], ["Tl", "4i", 0.303, 0, 0.1908], ["Tl", "4i", 0.3466, 0, 0.7117], ["Np", "2c", 0, 0, 0.5], ["S", "4i", 0.161, 0, 0.538], ["S", "4i", 0.468, 0, 0.2564]], "relaxed_in": "r²SCAN+rVV10", "starting_structure": "a calculated one from the Alexandria database"}, "ground_state": {"method": "r²SCAN+rVV10", "program": "dft", "energy_above_hull_meV_per_atom": 29, "magnetic_order": "ferromagnetic", "kind_of_order_is_decided_in_this_method": false}, "notes_on_the_results": {"notes": ["At Np the calculation gives a quadrupole coupling eQVzz of −20.05 mm/s, from Vzz = −10.2 at 45° to its shortest bond (to S) and η = 0.61, with Vzz in 10²¹ V/m².", "No quadrupole coupling is given as a value, since the f shell may be partly filled, and this calculation can't be relied on for which of its orbitals are filled.", "No hyperfine field is given, since at Np it usually comes mostly from the 5f electrons' orbital moment, which needs spin–orbit coupling.", "The remaining notes are on the crystal's structure and ground state.", "The magnetic order is undecided, since an order that lay near or below parallel spins in rougher runs has no final run on this structure.", "A distortion to a lower symmetry strains the crystal by up to 0.5% and shifts atoms by up to 0.01 Å, which is averaged out in the structure that is given.", "Spin–orbit coupling takes the ground state's density of states at the Fermi level from 0.19 to 0.23 per eV per atom."]}, "run_times": {"this_property": ["r²SCAN+rVV10 single point with electric field gradients, 2 runs (20 atoms, spin-polarised, 800 eV cutoff): 24 min (378 k-points) and 25 min (180 k-points) on 32 vCPUs (Intel Xeon)."]}}